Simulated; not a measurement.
{"formula": "Bi3AuO6", "space_group": "Cmc2_1", "property": "effective masses", "method": {"name": "r²SCAN without spin–orbit coupling or phonons, as the bare bands' conductivity masses, averaged over each edge's carriers at 300 K", "program": "The DFT code and BoltzTraP2 26.3.1", "known_error": "We have no test on bands as narrow as its holes', whose masses depend strongly on the functional, and whose real carriers often hop as small polarons, while in our tests the electrons' masses of 12 semiconductors were 8% off HSE06's."}, "notes": ["A carrier's mass is the harmonic mean over directions.", "The distance to the next band is the least at one k-point, among the states within 0.1 eV of the edge.", "Spin–orbit coupling on its heavy atoms can change the masses markedly.", "Coordinates of k are in the reciprocal axes of the conventional cell.", "The remaining notes are on the crystal's structure and ground state.", "In our tests on compounds of Rh, Ir, Pd, Pt or Au with oxygen or a halogen, the gap in r²SCAN was typically 30 to 50% narrower than HSE06's, which may itself be too wide."], "structure": {"cell": {"a": 8.68, "b": 13.442, "c": 5.573}, "sites": [["Bi", "4a", 0, 0.0918, 0], ["Bi", "8b", 0.2322, 0.3791, 0.049], ["Au", "4a", 0, 0.3051, 0.4354], ["O", "4a", 0, 0.1695, 0.5883], ["O", "4a", 0, 0.4269, 0.2337], ["O", "8b", 0.1529, 0.0049, 0.7595], ["O", "8b", 0.2309, 0.3059, 0.4092]], "relaxed_in": "r²SCAN", "starting_structure": "a calculated one from the Alexandria database"}, "values": {"electron_mass_mₑ": 0.98, "electron_masses_by_direction_mₑ": {"along a": 0.58, "along b": 1.2, "along c": 2.0}, "electron_density_of_states_mass_mₑ": 1.0, "effective_density_of_conduction_states_at_300_K_per_cm3": 2.6e+19, "conduction_bottom_at": "zone-boundary point k = (0, 1, 0)", "distance_to_the_next_conduction_band_eV": 0.26, "hole_mass_mₑ": 3.6, "hole_masses_by_direction_mₑ": {"along a": 1.9, "along c": 5.8, "along b": 7.6}, "hole_density_of_states_mass_mₑ": 3.4, "effective_density_of_valence_states_at_300_K_per_cm3": 1.6e+20, "valence_top_at": "Γ", "distance_to_the_next_valence_band_eV": 0.15}, "ground_state": {"method": "r²SCAN", "program": "dft", "energy_above_hull_meV_per_atom": 54, "magnetic_order": "none"}, "run_times": {"this_property": ["r²SCAN single point with band energies, 5 runs (20 atoms, 36 k-points): from 15 s (bands at 36 k-points) to 59 s (bands at 320 k-points) on 16 vCPUs (AMD EPYC), summing to 3.2 min.", "BoltzTraP2, band interpolation and Boltzmann transport (20 atoms, 6 bands, 366 irreducible k-points): 6 s on 4 vCPUs (AMD EPYC).", "Together these used 51 vCPU-minutes."]}}